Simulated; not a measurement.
{"series": "Capture at the levels of Si_i in silicon", "what_changes": "the charge", "about": "These values are gathered from the members' own records, and the series may have further members that aren't given here. A pair of members is compared in the methods that have both. The methods disagree on it if two put it in opposite orders, each by more than any stated margin, and it's otherwise too close to tell if one is within that margin. Signs are counted likewise. A percentage is null where the mean size is within the margin. Agreement between methods doesn't show that they're right.", "quantities": [{"quantity": "the level above the valence band, in eV", "methods_and_checks": ["DFT, in supercells of 120 to 224 sites, with the screened hybrid HSE06, r²SCAN with 1/ε∞ of exact exchange (DD-r²SCAN), the middle-range hybrid HISS and plain r²SCAN. Each has its own band edges and its own curves, along the line between the two charges' minima. A small v is a vacancy. HSE06's levels passed their lab check, missing 55 measured ones, mostly in Si, Ge and GaN, by 0.13 eV on average (10% of the gap), while HISS's and r²SCAN's failed it. HSE06's differences within a host missed by 0.14 eV, nearly their own mean size, its only three in oxides were about 0.4 eV too shallow, and no gate oxide or silicon nitride was checked."], "members": [{"member": "(+2/+1)", "note": "+1 is never the stable charge.", "HSE06": 0.69, "DD-r²SCAN": 0.61, "HISS": 0.84, "r²SCAN": 0.41}, {"member": "(0/-1)", "note": "It's outside the gap in r²SCAN.", "HSE06": 1.11, "DD-r²SCAN": 1.04, "HISS": 1.36, "r²SCAN": 0.79}], "agreement": {"margin": 0.03, "all methods": {"on_each_member's_sign": {"disagree": 0}, "on_each_pair's_order": {"disagree": 0}}, "DD-r²SCAN against HSE06": {"on_each_member's_sign": {"disagree": 0}, "on_each_pair's_order": {"disagree": 0}, "mean_difference": -0.075, "mean_absolute_difference_as_percent_of_the_mean_size": 8.3, "mean_absolute_difference_in_changes_between_members_as_percent_of_their_mean_size": 2.4}, "HISS against HSE06": {"on_each_member's_sign": {"disagree": 0}, "on_each_pair's_order": {"disagree": 0}, "mean_difference": 0.2, "mean_absolute_difference_as_percent_of_the_mean_size": 22.2, "mean_absolute_difference_in_changes_between_members_as_percent_of_their_mean_size": 23.8}, "r²SCAN against HSE06": {"on_each_member's_sign": {"disagree": 0}, "on_each_pair's_order": {"disagree": 0}, "mean_difference": -0.3, "mean_absolute_difference_as_percent_of_the_mean_size": 33.3, "mean_absolute_difference_in_changes_between_members_as_percent_of_their_mean_size": 9.5}}}, {"quantity": "the mean of the two charges' relaxation energies, in eV", "methods_and_checks": ["DFT, in supercells of 120 to 224 sites, with the screened hybrid HSE06, r²SCAN with 1/ε∞ of exact exchange (DD-r²SCAN), the middle-range hybrid HISS and plain r²SCAN. Each has its own band edges and its own curves, along the line between the two charges' minima. A small v is a vacancy. These missed their lab check: 20 in HSE06, mostly in GaN, were too large by 0.17 eV on average (53% of their mean), as an offset and not a factor, though changes within a host were good to 28%."], "members": [{"member": "(+2/+1)", "note": "+1 is never the stable charge. HSE06's, DD-r²SCAN's, HISS's and r²SCAN's rest on an extended curve.", "HSE06": 0.29, "DD-r²SCAN": 0.32, "HISS": 0.36, "r²SCAN": 0.29}, {"member": "(0/-1)", "HSE06": 0.06, "DD-r²SCAN": 0.06, "HISS": 0.07, "r²SCAN": 0.05}], "agreement": {"margin": 0.03, "all methods": {"on_each_member's_sign": {"disagree": 0}, "on_each_pair's_order": {"disagree": 0}}, "DD-r²SCAN against HSE06": {"on_each_member's_sign": {"disagree": 0}, "on_each_pair's_order": {"disagree": 0}, "mean_difference": 0.015, "mean_absolute_difference_as_percent_of_the_mean_size": 8.6, "mean_absolute_difference_in_changes_between_members_as_percent_of_their_mean_size": 13.0}, "HISS against HSE06": {"on_each_member's_sign": {"disagree": 0}, "on_each_pair's_order": {"disagree": 0}, "mean_difference": 0.04, "mean_absolute_difference_as_percent_of_the_mean_size": 22.9, "mean_absolute_difference_in_changes_between_members_as_percent_of_their_mean_size": 26.1}, "r²SCAN against HSE06": {"on_each_member's_sign": {"disagree": 0}, "on_each_pair's_order": {"disagree": 0}, "mean_difference": -0.005, "mean_absolute_difference_as_percent_of_the_mean_size": 2.9, "mean_absolute_difference_in_changes_between_members_as_percent_of_their_mean_size": 4.3}}}, {"quantity": "the classical barrier to capturing an electron, in eV, where the level is in the gap and the curves give one under 2.5", "methods_and_checks": ["DFT, in supercells of 120 to 224 sites, with the screened hybrid HSE06, r²SCAN with 1/ε∞ of exact exchange (DD-r²SCAN), the middle-range hybrid HISS and plain r²SCAN. Each has its own band edges and its own curves, along the line between the two charges' minima. A small v is a vacancy. These missed their lab check: half of 16 in HSE06 were 0.12 to 2.3 eV where the measured activation energy is under 0.09, so a high one doesn't show that the real capture is slow."], "members": [{"member": "(+2/+1)", "note": "+1 is never the stable charge. HSE06's, HISS's and r²SCAN's rest on an extended curve.", "r²SCAN": 0.03}, {"member": "(0/-1)", "note": "DD-r²SCAN's rests on an extended curve.", "HSE06": 0.0, "DD-r²SCAN": 0.01, "HISS": 0.0}]}]}